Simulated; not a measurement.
{"formula": "Cs4CaNp3O12", "space_group": "Im-3m", "property": "electric field gradients and quadrupole couplings", "method": {"name": "r²SCAN+U (U = 1 eV on Np)", "program": "dft", "known_error": "In our tests on 74 crystals, none a known magnet or with a U, 83 quadrupole couplings lay typically 10% from the measured ones, but small ones can be far off, and in four salts with nearly degenerate d orbitals Fe's Mössbauer splittings were mostly 1.6 to 3 times too large."}, "notes": ["The gradients are for atoms at rest. Vzz is the tensor's principal value of largest size. A coupling is the size of eQVzz/h, for the isotope's tabulated quadrupole moment Q (Stone, IAEA, INDC(NDS)-0833, 2021). A site's number counts its element's sites in the structure's order.", "Spin–orbit coupling is left out, which can move the gradients at and beside Np. In our tests it moved some heavy elements' by next to nothing, and Bi's in Bi₂Se₃ by over half.", "The gradients are those of the magnetic state, whose order, uneven filling of the orbitals or slight distortion can give a site a gradient or an asymmetry that the structure's symmetry forbids. Where it makes a site's atoms differ, the largest is given. An NQR line leaves out the hyperfine field of that order, which would split it.", "The remaining notes are on the crystal's structure and ground state.", "The ground state's moments on neptunium are the spins alone, without the orbital moments that spin–orbit coupling brings. The real moments on neptunium, and their order, may be quite different, or they may vanish.", "With spin–orbit coupling a gap in r²SCAN+U is usually too narrow, so it needn't be nearer the real one than the gap without.", "r²SCAN+U can choose the wrong magnetic order, or give one to a crystal that really has none."], "caution": "The crystal's structure or ground state is in some doubt; see the notes after the results.", "values": {"sites": {"Cs": {"Vzz_1e21_V_per_m2": 7.61, "asymmetry": 0.0, "isotope": "133Cs", "quadrupole_coupling_size_MHz": 0.631, "highest_NQR_line_MHz": 0.135}, "Ca": {"Vzz_1e21_V_per_m2": 0.0}, "Np": {"Vzz_1e21_V_per_m2": null}, "O1": {"Vzz_1e21_V_per_m2": 4.67, "asymmetry": 0.0, "Vzz_axis": "along ⟨100⟩ (towards a neighbouring Np)", "isotope": "17O", "quadrupole_coupling_size_MHz": 2.89, "highest_NQR_line_MHz": 0.866}, "O2": {"Vzz_1e21_V_per_m2": 4.34, "asymmetry": 0.0, "Vzz_axis": "along ⟨100⟩ (towards a neighbouring Np)", "isotope": "17O", "quadrupole_coupling_size_MHz": 2.69, "highest_NQR_line_MHz": 0.806}}}, "structure": {"cell": {"a": 8.778}, "sites": [["Cs", "8c", 0.25, 0.25, 0.25], ["Ca", "2a", 0, 0, 0], ["Np", "6b", 0, 0.5, 0.5], ["O", "12d", 0.25, 0, 0.5], ["O", "12e", 0.2806, 0, 0]], "relaxed_in": "r²SCAN+U (U = 1 eV on Np)", "starting_structure": "a calculated one from the Alexandria database"}, "ground_state": {"method": "r²SCAN+U", "program": "dft", "energy_above_hull_meV_per_atom": 32, "magnetic_order": "antiferromagnetic"}, "notes_on_the_results": {"notes": ["In 10²¹ V/m², Vzz comes out as +30.0 (asymmetry 0.00) at Np. That isn't given as a value, since the f shell may be partly filled, and this calculation can't be relied on for which of its orbitals are filled.", "By Löwdin's projections, O1's p orbital along the axis of Vzz holds 1.47 electrons, and the two across it 1.63 each on average; O2's p orbital along the axis of Vzz holds 1.47 electrons, and the two across it 1.60 each on average. These counts move charge from anions to cations, so they compare only between sites with like neighbours, and to about 0.03 electron. In our tests an imbalance of under 0.2 electron followed the gradient poorly.", "The remaining notes are on the crystal's structure and ground state.", "The electrons with a U may settle in several states, and this is the lowest that a search found in this cell.", "The ground state's band edges weren't searched for again with spin–orbit coupling, so its gap with that may be too wide."]}, "run_times": {"this_property": ["r²SCAN+U single point with electric field gradients (40 atoms, 54 k-points, spin-polarised): 46 s on 16 vCPUs (Intel Xeon).", "r²SCAN+U single point (40 atoms, 54 k-points, spin-polarised): 70 s on 16 vCPUs (Intel Xeon).", "Together these used 31 vCPU-minutes."]}}